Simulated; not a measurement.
{"formula": "PbSCl", "space_group": "C2/m", "property": "relaxed structure and formation energy", "method": {"name": "r²SCAN+rVV10", "program": "dft"}, "notes": ["A learned potential took the relaxation's first steps, and DFT finished it. No distortion of lower symmetry was looked for, except any that an order of spins or orbitals brings, so the crystal may be unstable against one.", "The values with spin–orbit coupling rest on a further run, with no atom moved. All the others leave it out. In our tests on four compounds of Pb, formation energies lay 0.12 eV per atom below measured enthalpies on average without the coupling, and 0.03 below with it.", "The hull is built from a list of measured and predicted phases of these elements, in the same method. Most of those were relaxed by a learned potential and then loosely by DFT, which in a few left the potential's cell as it was.", "Without spin–orbit coupling, which lowers free atoms of Tl, Pb, Bi and Po, the cohesive energy is too high.", "The formation energy is relative to fcc Pb, orthorhombic S₈ and Cl₂ molecules.", "Our list of phases has no other structure of this formula, so none was compared.", "Without spin–orbit coupling, the gap in r²SCAN+rVV10 of a compound of Pb, Bi or Po can be far wider than the real one, as it is in PbTe and Bi₂Te₃.", "With spin–orbit coupling a gap in r²SCAN+rVV10 is usually too narrow, so it needn't be nearer the real one than the gap without."], "values": {"formation_energy_eV_per_atom": -0.92, "energy_above_hull_meV_per_atom": 36, "cohesive_energy_eV_per_atom": 3.42, "band_gap_eV": 1.66, "gap_is_direct": false, "least_direct_gap_eV": 1.71, "density_g_per_cm3": 5.49, "volume_Å3_per_atom": 27.7, "magnetic_order": "none", "formation_energy_with_spin_orbit_eV_per_atom": -0.831, "band_gap_with_spin_orbit_eV": 1.45, "least_direct_gap_with_spin_orbit_eV": 1.49, "dimensions_of_bonding": 3, "is_polar": false, "nearest_neighbours_Å": {"S–S": 2.06, "Pb–S": 2.93, "Pb–Cl": 2.95}, "neighbours": {"Pb": "3 S (2 at 2.93 and 1 at 2.96 Å) and 4 Cl (1 at 2.95, 2 at 3.00 and 1 at 3.19 Å)", "S": "1 S at 2.06 Å and 3 Pb (2 at 2.93 and 1 at 2.96 Å)", "Cl": "4 Pb (1 at 2.95, 2 at 3.00 and 1 at 3.19 Å)"}, "lowest_mixture_of_other_formulas": [{"formula": "PbCl2", "space_group": "Pnma", "share_of_atoms": 0.5, "formation_energy_eV_per_atom": -1.464, "structure_is_from": "the Materials Project"}, {"formula": "PbS", "space_group": "Fm-3m", "share_of_atoms": 0.333, "formation_energy_eV_per_atom": -0.671, "structure_is_from": "the Materials Project"}, {"formula": "S", "share_of_atoms": 0.167}], "energy_above_that_mixture_meV_per_atom": 36}, "structure": {"cell": {"a": 9.436, "b": 4.451, "c": 7.95, "beta": 95.44}, "sites": [["Pb", "4i", 0.1734, 0, 0.249], ["S", "4i", 0.3976, 0, 0.535], ["Cl", "4i", 0.137, 0, 0.8456]], "relaxed_in": "r²SCAN+rVV10", "before_relaxation": {"source": "a calculated one, made by putting other elements into a structure from the Materials Project or the Crystallography Open Database and relaxing it with the learned potential PET-OMat", "space_group": "C2/m", "cell": {"a": 9.412, "b": 4.606, "c": 8.066, "beta": 94.16}, "sites": [["Pb", "4i", 0.1757, 0, 0.2524], ["S", "4i", 0.3971, 0, 0.5369], ["Cl", "4i", 0.138, 0, 0.846]]}}, "notes_on_the_results": {"notes": ["Through its 3 S and 4 Cl, Pb shares edges with 7 Pb, and corners with 4 Pb.", "The relaxed crystal is itself among the listed phases, one from Alexandria.", "No moments survive from a start with parallel spins.", "The band gap is indirect, from the zone-boundary point k = (1, 0, −0.5) to a point near k = (0.89, 0, 0.37). At their nearest, the two edges' k-points lie 0.13 Å⁻¹ apart. The least direct gap lies at a point near k = (0.94, 0, 0.42). Here k is in the reciprocal axes of the conventional cell."], "on_the_method": {"known_error": "On compounds with a large volume per atom in our tests, it missed measured formation enthalpies by 0.06 eV per atom and volumes by 1.7% on average. Its competing phases and elements may have used any of our builds. Put on one zero, their energies agreed within 0.13 meV per atom in nine of ten, but about one magnetic run in fifty ended in another state."}}, "run_times": {"relaxation_and_ground_state": ["r²SCAN+rVV10 single point, 2 runs (6 atoms): 9 s (50 k-points) and 11 s (64 k-points, spin-polarised) on 4 vCPUs (Intel Xeon).", "r²SCAN+rVV10 relaxation (6 atoms, 64 k-points, 8 steps): 15 s on 4 vCPUs (Intel Xeon).", "r²SCAN+rVV10 relaxation (6 atoms, 240 k-points, 3 steps): 8 s on 16 vCPUs (AMD EPYC).", "r²SCAN+rVV10 single point with band energies, 3 runs (6 atoms, 60 k-points): from 7 s (bands at 11 k-points) to 15 s (bands at 126 k-points) on 4 vCPUs (Intel Xeon), summing to 31 s.", "r²SCAN+rVV10+SOC single point with band energies, 2 runs (6 atoms, 50 k-points): 7 s (bands at 13 k-points) and 8 s (with a search for the band edges over many further k-points) on 16 vCPUs (Intel Xeon).", "Together these used 11 vCPU-minutes."]}}